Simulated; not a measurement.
{"formula": "ZrSiO4", "space_group": "I4_1/a", "property": "point defect", "of": {"defect": "interstitial Zr"}, "method": {"name": "HSE06 supercell at one k-point, with the atoms held where r²SCAN left them after a search in PBEsol, and corrected for its size", "program": "VASP 6.6.1, with our DFT code for the band gap and the permittivities, and pydefect 0.10.1 for the correction", "known_error": "This sort of defect wasn't checked systematically, but donors' levels deeper than 0.1 eV were 0.3 eV from measured ones on average, and anion vacancies' 0.5 eV."}, "notes": ["Charges from +5 to −2 were calculated, in a supercell of 96 atoms whose images lie 9.5 Å apart. There, at one mean-value k-point, away from Γ, VASP relaxed 18 defect structures with PBEsol, and then, with r²SCAN, the best at each charge that the defect held. A relaxation stops, often at its first step in the second functional, once it is predicted to gain under 4 meV more in the first or 8 meV in the second, and that gain is counted. One that runs out of steps may have up to 50 meV left. The size correction (after Kumagai and Oba) uses a static permittivity of 13.6 to 15.6 by axis.", "Each charge's spin was chosen in PBEsol, at a k-point that splits degenerate levels, so a higher one may be the true one. Only its likeliest places were calculated, so a lower one may have been missed. Only the nearest neighbours are listed, so longer bonds may be left out.", "The remaining notes are on the crystal's structure and ground state.", "The measured crystal that matches it was made under high pressure, and may be only metastable at normal pressure.", "A real form can lie above another if it is made at high pressure or temperature. DFT can also misrank two forms, as r²SCAN puts rutile above anatase, and hcp Co above bcc.", "The gap in r²SCAN is typically 20 to 30% too narrow, by our tests."], "caution": "Some of these results are doubtful; see the notes after them.", "structure": {"origin_choice": 2, "cell": {"a": 4.739, "c": 10.534}, "sites": [["Zr", "4a", 0, 0.25, 0.125], ["Si", "4b", 0, 0.25, 0.625], ["O", "16f", 0.1569, 0.0087, 0.2977]], "relaxed_in": "r²SCAN", "starting_structure": "a measured one from the Crystallography Open Database"}, "values": {"host_band_gap_eV": 5.98, "stable_charges": [4, 1, 0, -2], "further_charges_may_be_stable": true, "transition_levels": [{"charges": "+4/+1", "above_valence_band_eV": 4.44, "below_conduction_band_eV": 1.54}, {"charges": "+1/0", "above_valence_band_eV": 5.09, "below_conduction_band_eV": 0.89}, {"charges": "0/-2", "above_valence_band_eV": 5.71, "below_conduction_band_eV": 0.27}]}, "ground_state": {"method": "r²SCAN", "program": "our DFT code", "energy_above_hull_meV_per_atom": 69, "magnetic_order": "none"}, "notes_on_the_results": {"notes": ["VASP then ran HSE06 on eight of the defect's structures and on the perfect cell, with the atoms held. Those are the states that were stable in r²SCAN or might become so, and the hybrid hasn't tested any other charge. The valence-band top is the perfect cell's highest level, moved by r²SCAN's step from its k-point to the true top, and the gap of 6.0 eV is HSE06's by our DFT code.", "The study in r²SCAN has these doubts. At a charge of +5, but for the move of the valence-band top to HSE06's, holes are bound hardly more deeply than in the perfect crystal, if at all, and may lie on the host. So that charge isn't counted. Whether a charge more positive than +4 is stable isn't known, since that turns on an energy that this method can't give. The hybrid ran only on its structures, so a level beside a charge of +5 isn't settled here either.", "As the Fermi level rises through the gap, the defect's charge goes from +4 to +1, then 0, then −2. (+4/+1) lies 4.44 eV above the valence-band top and 1.54 eV below the conduction-band bottom. It takes more than one electron at once, but there the charge +3 lies 0.02 eV higher and +2 lies 0.02 eV higher, so near that a negative U isn't shown. (+1/0) lies 5.09 eV above the valence-band top and 0.89 eV below the conduction-band bottom. (0/−2) lies 5.71 eV above the valence-band top and 0.27 eV below the conduction-band bottom. It takes more than one electron at once (negative U), and there the charge −1 lies 0.11 eV higher.", "Counting from the valence-band top, the study from r²SCAN's energies, in the same gap, has (+5/+4) at 0.15 eV; (+4/+2) at 4.38 eV; (+2/+1) at 4.40 eV; (+1/0) at 5.12 eV; (0/−2) at 5.71 eV. Not all of that study's levels are settled.", "At a charge of +4, it has 6 O at 1.93 to 2.24 Å, and one Si atom has moved 1.8 Å away from it. At a charge of +1, with one unpaired electron and 66% of the atoms' spin on two Zr, it has 6 O at 2.02 to 2.26 Å. At a charge of 0, it has 6 O at 2.05 to 2.25 Å. At a charge of −2, it has 6 O at 2.18 Å, 2 Zr at 2.57 Å and 1 Si at 2.59 Å.", "Where Zr has a partly filled d or f shell, its levels are less sure, since its structures and spins are r²SCAN's, and a hybrid too can misplace such a shell. That near the conduction-band bottom, and at so high a charge, (0/−2) may not lie in the gap at all, given the error of the correction for the cell's size.", "In the study in r²SCAN, the last electron at a charge of −2 is bound hardly more deeply, if at all, than one that traps itself in the perfect crystal, which gains 0.70 eV with its self-interaction avoided. So it may belong or pass to the host, and that charge may not be stable. HSE06 often makes so wide a gap too narrow, by a few tenths of an eV or, in the widest, by over 2 eV, so levels may lie further from one edge or both than is given, and one just inside the true gap may be missed.", "The remaining notes are on the crystal's structure and ground state.", "The crystal lies 69 meV per atom above another structure of this formula, a measured one (COD 9005518) in space group I4_1/amd."]}, "run_times": {"this_property": ["Our DFT code, r²SCAN single point (12 atoms, 75 k-points): 5 s on 4 vCPUs (AMD EPYC).", "Our DFT code, HSE06 single point with band energies (12 atoms, 4×4×4 k-mesh, bands at 2 k-points): 21 s on 16 vCPUs (AMD EPYC).", "Our DFT code, r²SCAN single point with band energies (12 atoms, 147 k-points, bands at 4 k-points): 6 s on 4 vCPUs (AMD EPYC).", "Our DFT code, r²SCAN DFPT Γ-point phonons, permittivity and Born charges with their ground state (12 atoms, 75 k-points, further k-points of its own for the field's response): 12 s on 16 vCPUs (AMD EPYC).", "pydefect, finite-size charge corrections, 29 runs: 2 to 4 s each on 4 vCPUs, summing to 80 s.", "Its runs, timed or not, include those on the perfect crystal, and the semilocal search for the defect's structures."]}}